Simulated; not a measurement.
{"formula": "TiIrAu", "space_group": "C2/m", "property": "relaxed structure and formation energy", "method": {"name": "r²SCAN", "program": "dft", "known_error": "On alloys and other crystals with few anions or none in our tests, it missed measured formation enthalpies by 0.05 eV per atom and volumes by 1.5% on average. Its competing phases and elements may have used any of our builds. Put on one zero, their energies agreed within 0.13 meV per atom in nine of ten, but about one magnetic run in fifty ended in another state."}, "notes": ["The values with spin–orbit coupling rest on a further run, with no atom moved. All the others leave it out.", "The hull is built from a list of measured and predicted phases of these elements, in the same method. Most of those were relaxed by a learned potential and then loosely by DFT, which in a few left the potential's cell as it was.", "In our tests the cohesive energies of 22 transition metals missed by 0.4 eV per atom on average, and a compound carries its elements' errors in proportion.", "The states at the Fermi level are averaged over about 0.1 eV.", "The formation energy is relative to ω-Ti (lower in r²SCAN than its usual form), fcc Ir and fcc Au.", "Our list of phases has no other structure of this formula, so none was compared."], "structure": {"cell": {"a": 9.579, "b": 2.95, "c": 7.245, "beta": 111.87}, "sites": [["Ti", "4i", 0.0126, 0, 0.2412], ["Ir", "4i", 0.351, 0, 0.9563], ["Au", "4i", 0.3377, 0, 0.4075]], "relaxed_in": "r²SCAN", "before_relaxation": {"source": "a calculated one from the Alexandria database", "space_group": "C2/m", "cell": {"a": 9.598, "b": 2.951, "c": 7.408, "beta": 112.47}, "sites": [["Ti", "4i", 0.0104, 0, 0.2401], ["Ir", "4i", 0.3496, 0, 0.9543], ["Au", "4i", 0.3372, 0, 0.4084]]}}, "values": {"formation_energy_eV_per_atom": -0.589, "energy_above_hull_meV_per_atom": 83, "cohesive_energy_eV_per_atom": 5.67, "band_gap_eV": 0.0, "states_at_fermi_level_per_eV_per_atom": 0.53, "unenhanced_sommerfeld_coefficient_mJ_per_K2_per_mol_of_atoms": 1.26, "density_g_per_cm3": 15.28, "volume_Å3_per_atom": 15.83, "magnetic_order": "none", "formation_energy_with_spin_orbit_eV_per_atom": -0.599, "band_gap_with_spin_orbit_eV": 0.0, "states_at_fermi_level_with_spin_orbit_per_eV_per_atom": 0.52, "dimensions_of_bonding": 3, "is_polar": false, "nearest_neighbours_Å": {"Ti–Ir": 2.54, "Ti–Au": 2.82}, "neighbours": {"Ti": "5 Ir (2 at 2.54, 2 at 2.71 and 1 at 3.24 Å), 5 Au (2 at 2.82, 2 at 2.83 and 1 at 2.89 Å) and 2 Ti at 2.95 Å", "Ir": "5 Ti (2 at 2.54, 2 at 2.71 and 1 at 3.24 Å), 5 Ir (1 at 2.68, 2 at 2.69 and 2 at 2.95 Å) and 2 Au at 2.97 Å", "Au": "5 Ti (2 at 2.82, 2 at 2.83 and 1 at 2.89 Å), 5 Au (1 at 2.89, 2 at 2.91 and 2 at 2.95 Å) and 2 Ir at 2.97 Å"}, "lowest_mixture_of_other_formulas": [{"formula": "Ti3Ir5", "space_group": "Cmmm", "share_of_atoms": 0.533, "formation_energy_eV_per_atom": -0.89, "structure_is_from": "Alexandria"}, {"formula": "TiAu2", "space_group": "Cmcm", "share_of_atoms": 0.3, "formation_energy_eV_per_atom": -0.489, "structure_is_from": "our own calculations"}, {"formula": "TiAu4", "space_group": "I4/m", "share_of_atoms": 0.167, "formation_energy_eV_per_atom": -0.305, "structure_is_from": "the Materials Project"}], "energy_above_that_mixture_meV_per_atom": 83}, "notes_on_the_results": {"notes": ["DFT reaches this structure both by itself and after a learned potential has taken the relaxation's first steps. No distortion of lower symmetry was looked for, except any that an order of spins or orbitals brings, so the crystal may be unstable against one.", "No lower state came from starting with parallel or opposed spins."]}, "run_times": {"relaxation_and_ground_state": ["The learned potential PET-MAD, first guess at the structure, which DFT may not use (6 atoms): 12 s on 4 vCPUs (Intel Xeon).", "r²SCAN single point, 9 runs (6 atoms): from 17 s (400 k-points, light settings) to 48 s (400 k-points, spin-polarised, light settings) on 4 vCPUs (Intel Xeon), summing to 4.3 min.", "r²SCAN single point, 4 runs (12 atoms, 200 k-points, spin-polarised, light settings): 12 to 30 s each on 16 vCPUs, summing to 79 s.", "r²SCAN relaxation, 2 runs (6 atoms): 10 s (480 k-points, 10 steps) and 13 s (400 k-points, 5 steps) on 16 vCPUs.", "r²SCAN relaxation (6 atoms, 144 k-points, 5 steps): 18 s on 4 vCPUs (Intel Xeon).", "r²SCAN single point with band energies (6 atoms, 480 k-points, bands at 571 k-points): 20 s on 16 vCPUs (Intel Xeon).", "r²SCAN single point with density of states (6 atoms, 225 k-points, 1,800-point k-mesh for the density of states): 6 s on 16 vCPUs (Intel Xeon).", "r²SCAN+SOC single point with density of states (6 atoms, 225 k-points, 1,800-point k-mesh for the density of states): 20 s on 16 vCPUs (Intel Xeon).", "Together these used 59 vCPU-minutes."]}}